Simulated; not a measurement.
{"formula": "HoCoSi", "space_group": "Pnma", "property": "magnetic ground state among collinear orders", "method": {"name": "r²SCAN", "program": "our DFT code", "known_error": "On metals of V to Ni other than oxides and halides in our tests, it told rightly whether a magnet has a net moment or is an antiferromagnet in 82 of 96, made strong magnets' net moments 14% too large on average, and gave moments to 13 of 22 that have no magnetic order. Its competing phases and elements may have used one too. Put on one zero, their energies agreed within 0.13 meV per atom in nine of ten, but about one magnetic run in fifty ended in another state."}, "notes": ["The moments are spins alone, and a site's is that within a sphere whose radius is about 0.4 of its atom's shortest bond.", "A real form can lie above another if it is made at high pressure or temperature. DFT can also misrank two forms, as r²SCAN puts rutile above anatase, and hcp Co above bcc.", "Ho is calculated as trivalent, with its 4f electrons held in the core, so their moment and levels are left out. Its PAW file is pslibrary's, regenerated with an added f projector that was set by agreement with VASP.", "r²SCAN puts the magnetic metals Cr, Fe and Co too low in energy beside many of their compounds, so one that has been made can seem unstable, most of all where that element is among its competing phases.", "r²SCAN can give a metal moments that are too large, or that the real one lacks, and can choose the wrong order."], "caution": "Some of these results are doubtful; see the notes after them.", "structure": {"cell": {"a": 6.864, "b": 4.19, "c": 6.825}, "sites": [["Ho", "4c", 0.021, 0.25, 0.1912], ["Co", "4c", 0.3491, 0.25, 0.9317], ["Si", "4c", 0.1943, 0.25, 0.6054]], "relaxed_in": "r²SCAN", "starting_structure": "a calculated one from the Materials Project"}, "values": {"magnetic_order_without_4f_moments": "antiferromagnetic", "kind_of_order_is_decided_in_this_method": true, "net_moment_without_4f_moments_μB_per_formula_unit": 0.0, "site_moments_without_4f_moments_μB": {"Co": [0.99, -0.99]}, "list_of_orders": [{"order": "the ground state's order (spins opposed in none of the Co–Co pairs at 3.09 Å, none at 4.19 Å and all at 4.23 Å)", "energy_meV_per_magnetic_atom": -45}, {"order": "spins opposed in half of the Co–Co pairs at 3.09 Å, all at 4.19 Å and 2/3 at 4.23 Å", "energy_meV_per_magnetic_atom": -26}, {"order": "spins opposed in half of the Co–Co pairs at 3.09 Å, all at 4.19 Å and 1/3 at 4.23 Å", "energy_meV_per_magnetic_atom": -20}, {"order": "spins opposed in all of the Co–Co pairs at 3.09 Å, none at 4.19 Å and 2/3 at 4.23 Å (0.7 μB on Co)", "energy_meV_per_magnetic_atom": -3.2}, {"order": "parallel spins (0.4 μB on Co)", "energy_meV_per_magnetic_atom": 0}]}, "measured": ["The measured magnetic order of its Ho atoms is ferromagnetic, in a conical spiral, at 1.7 K, by neutron diffraction (quoted by Zhang and Shen, arXiv:1510.03503, 2015). The calculation holds the 4f electrons of Ho in the core, and so leaves out their moments.", "A real order can be non-collinear, or repeat over a longer distance than any of the few arrangements that are calculated."], "ground_state": {"method": "r²SCAN", "program": "our DFT code", "energy_above_hull_meV_per_atom": 34}, "notes_on_the_results": {"notes": ["By their coarse meshes of k-points, the list's energies can be several meV off.", "The crystal lies 34 meV per atom above another structure of this formula, one built by analogy with a form of HoFeSi, in space group P4/nmm.", "Spins are parallel out to 4.19 Å, and opposed in all of the Co–Co pairs at 4.23 Å and in none at 5.31 Å. The spins form (100) layers 1.4 to 2.1 Å apart, two up and two down.", "This is the lowest state found from 21 collinear starts. The list's distances and energies, per Co, are from rougher runs with fewer k-points, on one structure close to the final one. With the two compared states relaxed and with the full k-points, this state lies 29 meV per Co below parallel spins."]}}